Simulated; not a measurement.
{"formula": "C7H16N6O3", "space_group": "P-1", "property": "refractive index and optical absorption", "method": {"name": "r²SCAN+rVV10 by independent particles, moved to HSE06's gap, without excitons, local fields, phonons or spin–orbit coupling", "program": "dft", "known_error": "In our tests on three crystals of molecules or rare-gas atoms the refractive index was 6 to 9% too high, partly because their relaxed cells are denser than the measured ones."}, "notes": ["Local fields, which are strong in a molecule or a molecular ion, would lower the index most along its bonds, and can halve the birefringence, though they hardly changed a carbonate's.", "The onsets rest on HSE06's gap, which is too narrow in such crystals, and leave out excitons, which lower a real edge and so take back much of that error, or reverse it. In our two tests, that gap lay 0.3 and 0.4 eV above the measured edge of absorption.", "The remaining notes are on the crystal's structure and ground state.", "In a crystal of molecules, the gap in r²SCAN+rVV10 was typically 35 to 45% narrower than by G₀W₀ in our tests."], "structure": {"cell": {"a": 7.177, "b": 7.561, "c": 11.086, "alpha": 103.5, "beta": 100.42, "gamma": 111.55}, "sites": [["C", "2i", 0.0641, 0.0814, 0.3032], ["C", "2i", 0.0695, 0.9489, 0.8214], ["C", "2i", 0.1146, 0.811, 0.8738], ["C", "2i", 0.1855, 0.1359, 0.9216], ["C", "2i", 0.2068, 0.7644, 0.4461], ["C", "2i", 0.3161, 0.7741, 0.5773], ["C", "2i", 0.4335, 0.2494, 0.1405], ["H", "2i", 0.0569, 0.6507, 0.8287], ["H", "2i", 0.095, 0.3212, 0.8553], ["H", "2i", 0.1572, 0.3888, 0.371], ["H", "2i", 0.2052, 0.6646, 0.6091], ["H", "2i", 0.245, 0.0551, 0.5188], ["H", "2i", 0.2516, 0.2917, 0.4824], ["H", "2i", 0.2331, 0.6743, 0.2118], ["H", "2i", 0.2491, 0.4294, 1.0148], ["H", "2i", 0.2148, 0.2427, 0.686], ["H", "2i", 0.305, 0.7722, 0.1071], ["H", "2i", 0.3518, 0.3019, 0.2042], ["H", "2i", 0.377, 0.9231, 0.6492], ["H", "2i", 0.4445, 0.731, 0.5712], ["H", "2i", 0.453, 0.2925, 0.728], ["H", "2i", 0.4585, 0.6225, 0.8789], ["H", "2i", 0.5213, 0.1809, 0.1867], ["O", "2i", 0.1363, 0.6089, 0.3496], ["O", "2i", 0.3239, 0.6827, 0.1557], ["O", "2i", 0.3401, 0.279, 0.6563], ["N", "2i", 0.0659, 0.9151, 0.3197], ["N", "2i", 0.1728, 0.2682, 0.3903], ["N", "2i", 0.1856, 0.9297, 0.4369], ["N", "2i", 0.2072, 0.3235, 0.9266], ["N", "2i", 0.2459, 0.9007, 0.993], ["N", "2i", 0.2889, 0.0999, 0.02]], "relaxed_in": "r²SCAN+rVV10", "starting_structure": "a measured one from the Crystallography Open Database"}, "values": {"refractive_index_at_long_wavelengths": 1.72, "electronic_permittivity": 2.96, "refractive_index_at_589_nm": 1.76, "refractive_index_at_589_nm_by_polarisation": {"at 28° from a": 1.51, "at 56° from c": 1.8, "at 28° from b": 1.96}, "birefringence_at_long_wavelengths": 0.383, "birefringence_at_589_nm": 0.447, "abbe_number": 21, "onset_of_direct_absorption_at_1_per_μm_eV": 4.04, "onset_above_band_gap_eV": 0.01, "onset_of_direct_absorption_at_10_per_μm_eV": 4.26, "direct_absorption_at_589_nm_per_μm": 0, "efficiency_of_an_ideal_solar_cell_0.5_μm_thick_by_direct_absorption_percent": 0.0}, "ground_state": {"method": "r²SCAN+rVV10", "program": "dft", "energy_above_hull_meV_per_atom": 155, "magnetic_order": "none"}, "notes_on_the_results": {"notes": ["Every transition is moved up by 0.84 eV, which makes the least direct gap 4.04 eV, as in HSE06. That is also its band gap, to within 0.02 eV.", "The transition across r²SCAN+rVV10's least direct gap, at Γ, is weak: its Kane energy 2|p|²/m is 0.92 eV, as a mean over polarisations. The first transition at that point whose mean Kane energy is 1 eV or more lies 0.40 eV higher.", "Some polarisation reaches 1 per μm at 4.04 eV, and at 5.51 eV all of them do, a spread of 1.47 eV. The first polarisation lies at 44° from c and the last at 29° from a, 88° apart.", "Up to 11 eV, the mean ε₂, smoothed by 0.1 eV, has peaks of 2.8 at 4.5 eV, 1.9 at 5.8 eV, 1.9 at 7.0 eV and 1.7 at 8.8 eV.", "The remaining notes are on the crystal's structure and ground state.", "Its volume ends 8% smaller than in the measured structure from which it began. The calculation leaves out thermal and zero-point expansion."]}, "run_times": {"this_property": ["HSE06 single point with band energies (64 atoms, 18 k-points, bands at 7 k-points): 27 s on 32 vCPUs (Intel Xeon).", "r²SCAN+rVV10 single point with independent-particle optics (64 atoms, 48 k-points, 230 bands, k·p interpolation between the k-points): 88 s on 16 vCPUs (Intel Xeon).", "r²SCAN+rVV10 single point with independent-particle optics (64 atoms, 48 k-points, 1 k-point for the optics, 85 empty bands): 34 s on 16 vCPUs (Intel Xeon).", "Together these used 47 vCPU-minutes."]}}